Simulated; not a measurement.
{"formula": "Sr2InBiN", "space_group": "P4/mmm", "property": "relaxed structure and formation energy", "method": {"name": "r²SCAN+rVV10", "program": "dft"}, "notes": ["A learned potential took the relaxation's first steps, and DFT finished it. No distortion of lower symmetry was looked for, except any that an order of spins or orbitals brings, so the crystal may be unstable against one.", "The values with spin–orbit coupling rest on a further run, with no atom moved. All the others leave it out.", "The hull is built from a list of measured and predicted phases of these elements, in the same method. Most of those were relaxed by a learned potential and then loosely by DFT, which in a few left the potential's cell as it was.", "Without spin–orbit coupling, which lowers free atoms of Tl, Pb, Bi and Po, the cohesive energy is too high.", "The states at the Fermi level are averaged over about 0.1 eV.", "Our list of phases has no other structure of this formula, so none was compared."], "values": {"formation_energy_eV_per_atom": -0.758, "energy_above_hull_meV_per_atom": 91, "cohesive_energy_eV_per_atom": 3.53, "band_gap_eV": 0.0, "states_at_fermi_level_per_eV_per_atom": 0.15, "unenhanced_sommerfeld_coefficient_mJ_per_K2_per_mol_of_atoms": 0.34, "density_g_per_cm3": 6.59, "volume_Å3_per_atom": 25.84, "magnetic_order": "none", "formation_energy_with_spin_orbit_eV_per_atom": -0.75, "band_gap_with_spin_orbit_eV": 0.0, "states_at_fermi_level_with_spin_orbit_per_eV_per_atom": 0.17, "dimensions_of_bonding": 3, "is_polar": false, "nearest_neighbours_Å": {"In–N": 2.32, "Sr–N": 2.64, "Sr–Bi": 3.51}, "neighbours": {"Sr": "2 N at 2.64 Å (180° apart), 4 In at 3.51 Å and 4 Bi at 3.51 Å", "In": "2 N at 2.32 Å (180° apart), 8 Sr at 3.51 Å and 4 Bi at 3.73 Å", "Bi": "8 Sr at 3.51 Å and 4 In at 3.73 Å [cuboctahedron]", "N": "2 In at 2.32 Å (180° apart) and 4 Sr at 2.64 Å [NIn₂Sr₄ octahedron]"}, "shortest_distances_of_other_pairs_Å": {"Sr–Sr": 3.73}, "lowest_mixture_of_other_formulas": [{"formula": "SrIn2N2", "space_group": "P6_3/mmc", "share_of_atoms": 0.409, "formation_energy_eV_per_atom": -0.522, "structure_is_by_analogy": true}, {"formula": "Sr11InBi9", "space_group": "Iba2", "share_of_atoms": 0.382, "formation_energy_eV_per_atom": -1.091, "structure_is_by_analogy": true}, {"formula": "Sr3BiN", "space_group": "Pm-3m", "share_of_atoms": 0.182, "formation_energy_eV_per_atom": -1.11, "structure_is_from": "the Materials Project"}, {"formula": "SrIn2", "space_group": "P6_3/mmc", "share_of_atoms": 0.027, "formation_energy_eV_per_atom": -0.626, "structure_is_from": "the Materials Project"}], "energy_above_that_mixture_meV_per_atom": 91}, "structure": {"cell": {"a": 5.272, "c": 4.648}, "sites": [["Sr", "2e", 0, 0.5, 0.5], ["In", "1a", 0, 0, 0], ["Bi", "1c", 0.5, 0.5, 0], ["N", "1b", 0, 0, 0.5]], "relaxed_in": "r²SCAN+rVV10", "before_relaxation": {"source": "a calculated one from the Alexandria database", "space_group": "P4/mmm", "cell": {"a": 5.347, "c": 4.699}, "sites": [["Sr", "2e", 0, 0.5, 0.5], ["In", "1a", 0, 0, 0], ["Bi", "1c", 0.5, 0.5, 0], ["N", "1b", 0, 0, 0.5]]}}, "notes_on_the_results": {"notes": ["The formation energy is relative to fcc Sr (ferromagnetic in r²SCAN+rVV10, unlike the real metal; the moments lower that metal by about 8 meV per Sr atom), fcc In, rhombohedral Bi and N₂ molecules.", "No moments survive from a start with parallel spins."], "on_the_method": {"known_error": "On compounds with a large volume per atom in our tests, it missed measured formation enthalpies by 0.06 eV per atom and volumes by 1.7% on average. Its competing phases and elements may have used any of our builds. Put on one zero, their energies agreed within 0.13 meV per atom in nine of ten, but about one magnetic run in fifty ended in another state."}}, "run_times": {"relaxation_and_ground_state": ["The learned potential PET-MAD, first guess at the structure, which DFT may not use (5 atoms): 11 s on 4 vCPUs (Intel Xeon).", "r²SCAN+rVV10 single point, 4 runs (5 atoms): from 4 s (250 k-points, light settings) to 10 s (686 k-points) on 4 vCPUs (Intel Xeon), summing to 30 s.", "r²SCAN+rVV10 relaxation (5 atoms, 288 k-points, 4 steps): 11 s on 4 vCPUs (Intel Xeon).", "r²SCAN+rVV10 single point with band energies (5 atoms, 360 k-points, bands at 174 k-points): 10 s on 4 vCPUs (Intel Xeon).", "r²SCAN+rVV10 single point with density of states (5 atoms, 128 k-points, 1,024-point k-mesh for the density of states): 11 s on 4 vCPUs (Intel Xeon).", "r²SCAN+rVV10+SOC single point with density of states (5 atoms, 128 k-points, 1,024-point k-mesh for the density of states): 14 s on 16 vCPUs (AMD EPYC).", "Together these used 8.6 vCPU-minutes."]}}